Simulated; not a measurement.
{"formula": "C10H12O3", "space_group": "P-1", "property": "refractive index and optical absorption", "method": {"name": "r²SCAN+rVV10 by independent particles, moved to HSE06's gap, without excitons, local fields, phonons or spin–orbit coupling", "program": "dft", "known_error": "In our tests on three crystals of molecules or rare-gas atoms the refractive index was 6 to 9% too high, partly because their relaxed cells are denser than the measured ones."}, "notes": ["Local fields, which are strong in a molecule or a molecular ion, would lower the index most along its bonds, and can halve the birefringence, though they hardly changed a carbonate's.", "The onsets rest on HSE06's gap, which is too narrow in such crystals, and leave out excitons, which lower a real edge and so take back much of that error, or reverse it. In our two tests, that gap lay 0.3 and 0.4 eV above the measured edge of absorption.", "Coordinates of k are in the reciprocal axes of the conventional cell.", "The remaining notes are on the crystal's structure and ground state.", "In a crystal of molecules, the gap in r²SCAN+rVV10 was typically 35 to 45% narrower than by G₀W₀ in our tests."], "structure": {"cell": {"a": 5.005, "b": 7.94, "c": 11.61, "alpha": 76.07, "beta": 82.2, "gamma": 78.56}, "sites": [["C", "2i", 0.0162, 0.2338, 0.2176], ["C", "2i", 0.0069, 0.0665, 0.6528], ["C", "2i", 0.0772, 0.5856, 0.813], ["C", "2i", 0.1178, 0.874, 0.6875], ["C", "2i", 0.2931, 0.4594, 0.4109], ["C", "2i", 0.3114, 0.5111, 0.7503], ["C", "2i", 0.3354, 0.8682, 0.9559], ["C", "2i", 0.3502, 0.7952, 0.628], ["C", "2i", 0.4082, 0.2498, 0.0792], ["C", "2i", 0.4532, 0.6149, 0.6575], ["H", "2i", 0.0449, 0.1361, 0.718], ["H", "2i", 0.032, 0.4983, 0.1166], ["H", "2i", 0.0017, 0.8629, 0.0582], ["H", "2i", 0.2149, 0.9113, 0.3502], ["H", "2i", 0.1, 0.1253, 0.5657], ["H", "2i", 0.1133, 0.4156, 0.3919], ["H", "2i", 0.3082, 0.4165, 0.5069], ["H", "2i", 0.3098, 0.3206, -0.0017], ["H", "2i", 0.2555, 0.6029, 0.3886], ["H", "2i", 0.3828, 0.3698, 0.7743], ["H", "2i", 0.4547, 0.8775, 0.5541], ["H", "2i", 0.4685, 0.3473, 0.119], ["O", "2i", 0.1781, 0.7817, 0.0392], ["O", "2i", 0.2382, 0.1467, 0.1605], ["O", "2i", 0.2811, 0.0257, 0.9105]], "relaxed_in": "r²SCAN+rVV10", "starting_structure": "a measured one from the Crystallography Open Database"}, "values": {"refractive_index_at_long_wavelengths": 1.69, "electronic_permittivity": 2.86, "refractive_index_at_589_nm": 1.73, "refractive_index_at_589_nm_by_polarisation": {"at 38° from c": 1.51, "at 44° from b": 1.81, "at 50° from a": 1.84}, "birefringence_at_long_wavelengths": 0.303, "birefringence_at_589_nm": 0.336, "abbe_number": 28, "onset_of_direct_absorption_at_1_per_μm_eV": 4.68, "onset_above_band_gap_eV": 0.1, "onset_of_direct_absorption_at_10_per_μm_eV": 4.88, "direct_absorption_at_589_nm_per_μm": 0, "efficiency_of_an_ideal_solar_cell_0.5_μm_thick_by_direct_absorption_percent": 0.0}, "ground_state": {"method": "r²SCAN+rVV10", "program": "dft", "energy_above_hull_meV_per_atom": 156, "magnetic_order": "none"}, "notes_on_the_results": {"notes": ["Every transition is moved up by 0.88 eV, which makes the least direct gap 4.68 eV, as in HSE06. The band gap in HSE06 is 4.58 eV, and without phonons nothing is absorbed between the two.", "The transition across r²SCAN+rVV10's least direct gap, at a point near k = (0.38, 0.1, 0.04), is weak: its Kane energy 2|p|²/m is 0.32 eV, as a mean over polarisations. The first transition at that point whose mean Kane energy is 1 eV or more lies 0.81 eV higher.", "Some polarisation reaches 1 per μm at 4.68 eV, and at 4.83 eV all of them do, a spread of 0.15 eV. The first polarisation lies at 3° from b and the last at 5° from a, 82° apart.", "Up to 12 eV, the mean ε₂, smoothed by 0.1 eV, has peaks of 3.0 at 5.4 eV, 3.2 at 5.8 eV, 2.4 at 6.6 eV and 1.5 at 8.0 eV.", "The remaining notes are on the crystal's structure and ground state.", "Its volume ends 5% smaller than in the measured structure from which it began. The calculation leaves out thermal and zero-point expansion."]}, "run_times": {"this_property": ["HSE06 single point with band energies (50 atoms, 16 k-points, bands at 7 k-points): 30 s on 16 vCPUs (Intel Xeon).", "r²SCAN+rVV10 single point with independent-particle optics (50 atoms, 48 k-points, 12-point k-mesh for the optics, 183 bands, k·p interpolation between the k-points): 66 s on 16 vCPUs (Intel Xeon).", "r²SCAN+rVV10 single point with independent-particle optics (50 atoms, 48 k-points, 1 k-point for the optics, 73 empty bands): 42 s on 16 vCPUs (Intel Xeon).", "Together these used 37 vCPU-minutes."]}}